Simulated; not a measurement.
{"formula": "HgIn4Te3", "space_group": "Pmn2_1", "property": "surface energy and work function", "of": {"face": "(0 0 1)", "terminations": ["In, with HgTe3 at 2.69 Å beneath it as cut", "3 In, with HgTe3 at 0.89 Å beneath it as cut"]}, "method": {"name": "r²SCAN+rVV10 on a slab", "program": "dft", "known_error": "In our r²SCAN tests, work functions were 0.2 eV too low on average and up to 0.7 (37 faces of 16 crystals), and five elements' mean surface energies within 21% of measurement; compounds' are untested."}, "notes": ["The surface stress is rough: in our test on one face of a metal, it went from 0.8 to 1.9 N/m with the mesh and the thickness.", "The cut breaks 7.8 In–Te (2.96 to 3.01 Å) bonds per nm², for the two new faces together.", "The slab's two sides differ, so its energy and stress are their means, and any pair of numbers is in the order of the terminations.", "The slab is bare and stoichiometric. A learned potential (PET-OMat) chose its cut and starting positions, from which r²SCAN+rVV10 relaxed it, with its middle held. A reconstruction may have been missed, and no other thickness was tried.", "The values leave out spin–orbit coupling."], "caution": "Some of these results are doubtful; see the notes after them.", "structure": {"cell": {"a": 9.494, "b": 8.153, "c": 7.705}, "sites": [["Hg", "2a", 0, 0.1673, 0], ["In", "2a", 0, 0.1502, 0.3524], ["In", "2a", 0, 0.8525, 0.8879], ["In", "4b", 0.2309, 0.3263, 0.8864], ["Te", "2a", 0, 0.8119, 0.5053], ["Te", "4b", 0.246, 0.3334, 0.5028]], "relaxed_in": "r²SCAN+rVV10", "starting_structure": "a calculated one from the Alexandria database", "slab": {"atoms": 32, "thickness_A": 15.4, "surface_cell": {"a": 8.15, "b": 9.49, "gamma": 90.0}}}, "values": {"mean_surface_energy_J_per_m2": 0.31, "work_function_eV": null, "mean_tensile_surface_stress_averaged_over_directions_N_per_m": 0.1, "outer_atoms_move_out_from_slab_middle_A": [{"In": -1.26}, {"In": {"least": -0.77, "greatest": -0.66}}]}, "ground_state": {"method": "r²SCAN+rVV10", "program": "dft", "energy_above_hull_meV_per_atom": 115, "magnetic_order": "none"}, "notes_on_the_results": {"notes": ["The crystal has next to no gap, but the slab has one of 0.29 eV, and its Fermi level is taken at the middle of that. So its levels are unreliable, and aren't given as values.", "Relaxing moves In atoms by up to 2.9 Å, so the values are of a face that has rearranged, and may no longer end as it was cut.", "The atoms of so soft a crystal can stay where the learned potential left them, with forces under the limit, so the outer atoms' moves are unsure.", "Another cut of this face gives 0.37 J/m², as the mean of its two sides.", "The remaining notes are on the crystal's structure and ground state.", "The ground state's bands, in r²SCAN+rVV10, touch or overlap only slightly, and that functional can close a real gap."]}, "run_times": {"this_property": ["The learned potential PET-OMat, first guess at the structure, which DFT may not use (16 atoms): 12 s on 4 vCPUs (AMD EPYC).", "The learned potential PET-OMat, screening and relaxations of candidate slabs, 3 runs (at most 112 atoms): from 1.9 min (1 face) to 10 min (13 faces) on 16 vCPUs, summing to 15 min.", "r²SCAN+rVV10 relaxation in a fixed cell, 7 runs (cell with vacuum): from 56 s (32 atoms, 20 k-points, 7 steps) to 14 min (64 atoms, 15 k-points, 18 steps) on 16 vCPUs (AMD EPYC), summing to 28 min.", "r²SCAN+rVV10 single point, 12 runs: from 36 s (16 atoms, 378 k-points) to 6.8 min (64 atoms, 32 k-points, cell with vacuum) on 16 vCPUs, summing to 26 min.", "r²SCAN+rVV10 single point with band energies, 4 runs (bands at 14 k-points, cell with vacuum): from 85 s (32 atoms, 48 k-points) to 6.0 min (64 atoms, 32 k-points) on 16 vCPUs, summing to 12 min.", "Together these used 21 vCPU-hours.", "These runs were for 7 cuts of its faces together."]}}